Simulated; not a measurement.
{"series": "Core levels of the products of the adsorption of the disubstituted silanes, SiH2X2, on bare Ta(110)", "what_changes": "the group X", "about": "These values are gathered from the members' own records, and the series may have further members that aren't given here. A pair of members is compared in the methods that have both. The methods disagree on it if two put it in opposite orders, each by more than any stated margin, and it's otherwise too close to tell if one is within that margin. Signs are counted likewise. A percentage is null where the mean size is within the margin. Agreement between methods doesn't show that they're right.", "quantities": [{"quantity": "Si 2p3/2 binding energy from the Fermi level, in eV", "methods_and_checks": ["Plane-wave PAW DFT in VASP 6.6.1, as the difference of total energies with and without a core hole, corrected on a surface for the hole's periodic images. Each functional takes the same structure, which r²SCAN+rVV10 in our DFT code relaxed, mostly from a learned potential's proposal. Each element's binding energies are tied to one measured line, so the functionals' agreement on their size shows little, and it's their changes between members that test them. The runs have a frozen core, and on our test molecules r²SCAN's 2p shifts of Al, Si, P and S were on average 6 to 7% larger than all-electron PySCF's, by up to 0.6 eV, and some metals' were off by as large a share or more. A small shift whose initial- and final-state parts nearly cancel can be off by a larger one. A member with unlike atoms of an element gives the sort that its note names. Unless the quantity names an element, that atom can be of another element from one member to the next, as the one that binds comes first. Outside metals each face has its own zero, its vacuum level, so a change of binding energy between faces includes that of their potentials, and spectra wouldn't show it as it stands. Members can differ in their site and coverage, and their own records have the known errors."], "members": [{"member": "SiH2Cl2", "note": "2p3/2 of Si in SiH, bonded to H, and to 4 Ta of the surface; its sort is unchecked against measurements", "r²SCAN": 98.12, "RPBE": 98.27, "PBEsol": 98.4}, {"member": "SiH2I2", "note": "2p3/2 of Si in SiH, bonded to H, and to 4 Ta of the surface; its sort is unchecked against measurements", "r²SCAN": 98.23, "RPBE": 98.37, "PBEsol": 98.5}], "agreement": {"margin": 0.1, "all methods": {"on_each_member's_sign": {"agree": 2, "disagree": 0}, "on_each_pair's_order": {"agree": 0, "disagree": 0, "too_close_to_tell": 1}}, "RPBE against r²SCAN": {"on_each_member's_sign": {"agree": 2, "disagree": 0}, "on_each_pair's_order": {"agree": 0, "disagree": 0, "too_close_to_tell": 1}, "mean_difference": 0.145, "mean_absolute_difference_as_percent_of_the_mean_size": 0.1, "mean_absolute_difference_in_changes_between_members_as_percent_of_their_mean_size": 9.1}, "PBEsol against r²SCAN": {"on_each_member's_sign": {"agree": 2, "disagree": 0}, "on_each_pair's_order": {"agree": 0, "disagree": 0, "too_close_to_tell": 1}, "mean_difference": 0.275, "mean_absolute_difference_as_percent_of_the_mean_size": 0.3, "mean_absolute_difference_in_changes_between_members_as_percent_of_their_mean_size": 9.1}}}, {"quantity": "shift of the named atom's line from the free molecule's, in eV", "methods_and_checks": ["Plane-wave PAW DFT in VASP 6.6.1, as the difference of total energies with and without a core hole, corrected on a surface for the hole's periodic images. Each functional takes the same structure, which r²SCAN+rVV10 in our DFT code relaxed, mostly from a learned potential's proposal. Each element's binding energies are tied to one measured line, so the functionals' agreement on their size shows little, and it's their changes between members that test them. The runs have a frozen core, and on our test molecules r²SCAN's 2p shifts of Al, Si, P and S were on average 6 to 7% larger than all-electron PySCF's, by up to 0.6 eV, and some metals' were off by as large a share or more. A small shift whose initial- and final-state parts nearly cancel can be off by a larger one. A member with unlike atoms of an element gives the sort that its note names. Unless the quantity names an element, that atom can be of another element from one member to the next, as the one that binds comes first. Outside metals each face has its own zero, its vacuum level, so a change of binding energy between faces includes that of their potentials, and spectra wouldn't show it as it stands. Members can differ in their site and coverage, and their own records have the known errors."], "members": [{"member": "SiH2Cl2", "note": "2p3/2 of Si in SiH, bonded to H, and to 4 Ta of the surface; counted from free SiH2Cl2's Si bonded to 2 H and 2 Cl; its sort is unchecked against measurements", "r²SCAN": -5.84, "RPBE": -5.76, "PBEsol": -5.46}, {"member": "SiH2I2", "note": "2p3/2 of Si in SiH, bonded to H, and to 4 Ta of the surface; counted from free SiH2I2's Si bonded to 2 H and 2 I; its sort is unchecked against measurements", "r²SCAN": -4.91, "RPBE": -4.81, "PBEsol": -4.59}], "agreement": {"margin": 0.1, "all methods": {"on_each_member's_sign": {"agree": 2, "disagree": 0}, "on_each_pair's_order": {"agree": 1, "disagree": 0}}, "RPBE against r²SCAN": {"on_each_member's_sign": {"agree": 2, "disagree": 0}, "on_each_pair's_order": {"agree": 1, "disagree": 0}, "mean_difference": 0.09, "mean_absolute_difference_as_percent_of_the_mean_size": 1.7, "mean_absolute_difference_in_changes_between_members_as_percent_of_their_mean_size": 2.2}, "PBEsol against r²SCAN": {"on_each_member's_sign": {"agree": 2, "disagree": 0}, "on_each_pair's_order": {"agree": 1, "disagree": 0}, "mean_difference": 0.35, "mean_absolute_difference_as_percent_of_the_mean_size": 6.5, "mean_absolute_difference_in_changes_between_members_as_percent_of_their_mean_size": 6.5}}}, {"quantity": "shift from the substrate's own line, of a surface atom that the species has changed, in eV", "methods_and_checks": ["Plane-wave PAW DFT in VASP 6.6.1, as the difference of total energies with and without a core hole, corrected on a surface for the hole's periodic images. Each functional takes the same structure, which r²SCAN+rVV10 in our DFT code relaxed, mostly from a learned potential's proposal. Each element's binding energies are tied to one measured line, so the functionals' agreement on their size shows little, and it's their changes between members that test them. The runs have a frozen core, and on our test molecules r²SCAN's 2p shifts of Al, Si, P and S were on average 6 to 7% larger than all-electron PySCF's, by up to 0.6 eV, and some metals' were off by as large a share or more. A small shift whose initial- and final-state parts nearly cancel can be off by a larger one. A member with unlike atoms of an element gives the sort that its note names. Unless the quantity names an element, that atom can be of another element from one member to the next, as the one that binds comes first. Outside metals each face has its own zero, its vacuum level, so a change of binding energy between faces includes that of their potentials, and spectra wouldn't show it as it stands. Members can differ in their site and coverage, and their own records have the known errors."], "members": [{"member": "SiH2Cl2", "note": "4f7/2 of surface Ta bonded to H and 10 Ta, and to Si of the species; its sort is unchecked against measurements", "r²SCAN": 0.25, "RPBE": 0.23, "PBEsol": 0.22}, {"member": "SiH2I2", "note": "4f7/2 of surface Ta bonded to H and 10 Ta, and to Si of the species; its sort is unchecked against measurements", "r²SCAN": 0.22, "RPBE": 0.2, "PBEsol": 0.2}], "agreement": {"margin": 0.1, "all methods": {"on_each_member's_sign": {"agree": 2, "disagree": 0}, "on_each_pair's_order": {"agree": 0, "disagree": 0, "too_close_to_tell": 1}}, "RPBE against r²SCAN": {"on_each_member's_sign": {"agree": 2, "disagree": 0}, "on_each_pair's_order": {"agree": 0, "disagree": 0, "too_close_to_tell": 1}, "mean_difference": -0.02, "mean_absolute_difference_as_percent_of_the_mean_size": 8.5, "mean_absolute_difference_in_changes_between_members_as_percent_of_their_mean_size": null}, "PBEsol against r²SCAN": {"on_each_member's_sign": {"agree": 2, "disagree": 0}, "on_each_pair's_order": {"agree": 0, "disagree": 0, "too_close_to_tell": 1}, "mean_difference": -0.025, "mean_absolute_difference_as_percent_of_the_mean_size": 10.6, "mean_absolute_difference_in_changes_between_members_as_percent_of_their_mean_size": null}}}]}